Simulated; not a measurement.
{"film": "amorphous In–Ga oxide (In:Ga = 1:1)", "defect": "an oxygen vacancy", "method": "Plane-wave PAW DFT in VASP 6.6.1, with the potentials In_d, Ga_d_GW, Zn, O and H, at 450 eV, in a periodic amorphous cell of about 72 metal atoms, made self-consistent at the one k-point (¼, ¼, ¼). Each run begins with a rough one in PBEsol, which in a charged cell gives a BRMIX warning, as it starts from neutral atoms. Every run is a single point at a structure that r²SCAN relaxed in our DFT code, in a cell that a learned potential had quenched. A defect's structure is a minimum from a search about one site. It needn't be the lowest there, nor its charge the stable one. The cell has one defect for about 100 O, and a uniform background cancels any charge. Its O are matched to the perfect film's by the least movement, which also names any vacant site, and a distance from the defect is from the nearest of that site and its H. r²SCAN and LAK are meta-GGAs, and HSE06 is a screened hybrid. A shift is a core electron's binding energy, as XPS sees it, less its element's mean in the perfect cell. An initial-state shift has no hole, and is that of the depth of r²SCAN's 1s level, for the metals too. A shift with the hole comes from the cost in total energy of taking an electron from one atom's O 1s, In 3d, Ga 2p or Zn 2p shell and out of the cell, while the valence electrons relax, without spin, and the atoms and the other core electrons are held. That cost less the 1s level's depth is set against its mean over eight O, or two atoms of that metal, drawn at random from the perfect cell, and the difference is added to the initial-state shift. A defect's cell is aligned with the perfect one on the levels of the half of the atoms that lie furthest from the defect. The atoms described are any hydroxyl's O, the nearest metal to any H on metal and, where electrons are trapped, the nearby metal or pair of metals whose spheres gain most s electrons in r²SCAN. Beside an H, those must also match the metals that hold the electrons in our DFT code. If that leaves no O or no metal, the most changed one is added, which is that within 4 Å whose 1s level the defect moves most, up or down. In, Ga and Zn count as bonded to O within 2.65, 2.35 and 2.5 Å, and to H within 2.45, 2.2 and 2.25, and H to O within 1.3.", "film's_making": "The film is modelled by 8 cubic, periodic and stoichiometric cells of 180 atoms, with no surface and no hydrogen of their own. A learned potential cooled each from a melt, at 10 K/ps from 1,900 to 700 K, at no pressure. r²SCAN relaxed the cells to zero pressure, though a cube keeps a shear stress of about 1 GPa, and aged them: it put a vacancy (neutral, and +2) or a proton at each O, or a hydride beside each metal atom, relaxed, undid that and relaxed again, and kept any form that was over 0.04 eV lower with no O–O or metal–metal bond. A wider search can still find lower ones. A sputtered or ALD film isn't made so, and its structure may differ.", "known_errors": "An initial-state shift can have the wrong sign beside a defect: in our first 450 or so defects, r²SCAN's hole added 0.4 to 1.0 eV at a hydroxyl, and took 0.3 to 1.0 eV from a metal with trapped electrons, 0.2 ± 0.1 from a hydride's metal and 0.1 ± 0.2 from an O beside a vacancy. Beside a charged defect that was alone, with no free carriers, the shifts would be roughly 0.2 eV higher for each positive charge and lower for each negative one, which can be 100% of them, and that isn't added. The few drawn atoms leave the zero of the shifts with a hole unsure by about 0.04 eV, or 8% of a shift of 0.5 eV. In five defects' cells, a cutoff of 600 eV or four k-points moved r²SCAN's shifts by at most 0.01 eV, or 2% of their mean size. Between gases, such shifts were within about 5% of those of PySCF with all electrons, though each metal had only two or three gases. No larger cell was tried, and no second code has repeated a film.", "lab_check": "Against hydroxyls' measured O 1s shifts in eight crystalline hydroxides and oxyhydroxides, r²SCAN's were 14% (0.16 eV) off on average, mostly too small, which passes our bar of 25%. LAK's and HSE06's were 12% off. In amorphous InGaZnO₄, ZnGa₂O₄ and ZnAl₂O₄, seven separations of O 1s from a metal's line, less the same in that metal's own oxide, were 92% (0.23 eV) off in r²SCAN, which misses that bar, though the sources themselves scatter by 0.1 to 0.3 eV. The shifts of metal–metal bonds in GaSe and InSe had the right sign and were 33% too small, but are too few for a test. No shift at a vacancy or a hydride was checked.", "series": "XPS shifts: oxygen vacancies in amorphous In–Ga oxide (In:Ga = 1:1)", "cell": {"name": "cell 5, site 122", "atoms_with_no_defect": "In36 Ga36 O108", "side_Å": 13.21, "film's_density_g/cm³": 6.02}, "charge": "0", "metals_about_the_vacant_site_in_the_perfect_film": "In2Ga2", "atoms_within_4_Å_of_the_defect_or_described_below,_by_their_numbers_in_this_cell,_xyz_in_Å": "the vacant site: 0.00 0.00 0.00; In 32: 1.76 0.43 0.74; Ga 45: 0.36 -1.21 -1.61; O 84: -1.02 -0.02 -2.10; Ga 66: -1.41 1.56 -1.06; In 25: -2.14 0.27 1.89; O 152: 0.79 -2.72 -0.45; O 86: -0.47 2.86 -0.12; O 76: -0.64 1.53 2.53; O 81: -2.68 1.42 0.28; O 95: 1.90 -0.59 -2.40; O 116: -1.56 -1.68 2.13; O 125: 2.47 1.83 -0.79; In 15: -0.84 -3.17 0.92; O 154: 3.25 -1.26 0.44; O 87: 1.86 -0.14 3.07; Ga 42: 2.43 1.18 -2.46; O 161: -2.36 -2.91 -0.62; O 88: 1.11 -2.98 2.12; Ga 64: 2.45 -2.89 0.61; O 137: -0.19 -2.73 -2.71", "about_this_form": ["In r²SCAN this form's highest filled level lies 0.3 to 0.7 eV under the conduction edge. "], "atoms": [{"line": "O 1s of atom 84", "is": "the most changed O within 4 Å", "neighbours_(and_how_many_O_each_metal_has)": "Ga at 1.89 Å (4 O), Ga at 1.93 Å (4 O), Ga at 1.94 Å (4 O)", "from_the_defect_Å": 2.34, "in_the_perfect_film": "Ga at 1.84 Å (4 O), Ga at 1.87 Å (5 O), Ga at 2.01 Å (5 O)", "moved_from_there_Å": 0.21, "initial-state_shift_in_r²SCAN_eV": 1.11, "of_which_the_change_from_the_perfect_film_eV": 0.95, "shift_with_the_hole_eV": {"r²SCAN": 0.98, "LAK": 0.95, "HSE06": 0.99}}, {"line": "In 3d of atom 32", "is": "a metal with a share of the trapped electrons", "neighbours": "O at 2.20, 2.27, 2.37 and 2.40 Å; nearest metal Ga at 3.19 Å", "from_the_defect_Å": 1.95, "in_the_perfect_film": "O at 2.11, 2.16, 2.18, 2.18 and 2.18 Å; nearest metal In at 3.28 Å", "moved_from_there_Å": 0.2, "s_electrons_gained_in_r²SCAN": 0.21, "initial-state_shift_in_r²SCAN_eV": 0.37, "of_which_the_change_from_the_perfect_film_eV": 0.01, "shift_with_the_hole_eV": {"r²SCAN": -0.54, "LAK": -0.5, "HSE06": -0.62}}], "other_atoms_within_4_Å": {"columns": "the atom (and its neighbours), its distance from the defect in Å, its initial-state shift in r²SCAN, and the change in that from the perfect film, in eV", "rows": ["Ga 45 (4 O, was 5 O) 2.04 0.65 0.56", "Ga 66 (4 O, was 5 O) 2.36 0.24 0.38", "In 25 (5 O) 2.87 -0.12 -0.02", "O 152 (InGa3) 2.87 0.77 0.13", "O 86 (In2Ga) 2.90 -0.36 0.48", "O 76 (In3) 3.03 -0.19 0.17", "O 81 (InGa2) 3.04 0.14 0.17", "O 95 (InGa2) 3.12 0.32 0.24", "O 116 (In3) 3.13 -0.31 -0.12", "O 125 (In2Ga) 3.18 -0.23 -0.03", "In 15 (5 O) 3.40 0.17 0.01", "O 154 (In2Ga) 3.52 -0.27 -0.20", "O 87 (In3Ga) 3.59 0.28 0.09", "Ga 42 (4 O) 3.66 -0.25 0.06", "O 161 (In2Ga) 3.80 0.19 -0.06", "O 88 (In2Ga2) 3.83 0.51 0.06", "Ga 64 (5 O) 3.83 0.25 0.01", "O 137 (Ga3) 3.86 0.23 0.19"]}, "initial-state_shifts_in_r²SCAN_of_the_cell's_107_O": {"mean_change_from_the_perfect_film_of_the_13_within_4_Å_eV": 0.16, "greatest_eV": {"here": 1.11, "at_the_same_sites_in_the_perfect_film": 0.98}, "number_over_+0.8_eV": {"here": 3, "at_the_same_sites_in_the_perfect_film": 2}}, "mean_seconds_for_one_hole_on_16_vCPUs,_with_the_last_two_starting_from_r²SCAN's_orbitals": {"the start in PBEsol": 280, "r²SCAN": 486, "LAK": 657, "HSE06": 2758}, "run_times": ["r²SCAN ground state, with core levels and field gradients, in VASP, 2 runs (179 to 180 atoms): 676 to 792 s each on 16 vCPUs (AMD EPYC, Intel Xeon).", "single points with a core hole in r²SCAN, then LAK, then HSE06, in VASP, 2 runs (179 atoms): 3,236 to 5,126 s each on 16 vCPUs (AMD EPYC, Intel Xeon).", "LAK ground state, with core levels and field gradients, in VASP (179 atoms): 765 s on 16 vCPUs (Intel Xeon).", "HSE06 ground state, with core levels and field gradients, in VASP (179 atoms): 2,308 s on 16 vCPUs (AMD EPYC)."]}